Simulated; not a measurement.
{"formula": "MgS", "space_group": "R3m", "property": "refractive index and optical absorption", "method": {"name": "r²SCAN by independent particles, moved to HSE06's gap, without excitons, local fields, phonons or spin–orbit coupling", "program": "dft", "known_error": "In our tests on 54 crystals with direct gaps over 1.2 eV, it missed the refractive index measured below the gap by 3% on average, while Abbe numbers were about a quarter too high, and absorption near the edge was often only half the measured."}, "notes": ["The remaining notes are on the crystal's structure and ground state.", "The gap in r²SCAN is typically 20 to 30% too narrow, by our tests."], "values": {"refractive_index_at_long_wavelengths": 1.97, "electronic_permittivity": 3.87, "refractive_index_at_589_nm": 2.02, "refractive_index_at_589_nm_by_polarisation": {"across c": 2.02, "along c": 2.03}, "birefringence_at_long_wavelengths": 0.009, "birefringence_at_589_nm": 0.011, "abbe_number": 25, "onset_of_direct_absorption_at_1_per_μm_eV": 4.59, "onset_above_band_gap_eV": 0.06, "onset_of_direct_absorption_at_10_per_μm_eV": 5.54, "direct_absorption_at_589_nm_per_μm": 0, "efficiency_of_an_ideal_solar_cell_0.5_μm_thick_by_direct_absorption_percent": 0.0}, "measured": ["Measured on MgS (rock-salt, Fm-3m): electronic permittivity 5.11.", "Measured on MgS (rock salt, Fm-3m): electronic permittivity 5.1.", "Measured on MgS (Fm-3m): refractive index 2.271 (at 589 nm, 298 K).", "Measured on MgS (Fm-3m): refractive index 2.268 (at 589 nm, 298 K).", "Measured on MgS (B1, Fm-3m): refractive index 2.271 (at 589 nm)."], "structure": {"cell": {"a": 4.019, "c": 29.198}, "sites": [["Mg", "3a", 0, 0, 0], ["Mg", "3a", 0, 0, 0.2217], ["Mg", "3a", 0, 0, 0.4442], ["S", "3a", 0, 0, 0.084], ["S", "3a", 0, 0, 0.306], ["S", "3a", 0, 0, 0.5282]], "relaxed_in": "r²SCAN", "starting_structure": "a calculated one from the Alexandria database"}, "ground_state": {"method": "r²SCAN", "program": "dft", "energy_above_hull_meV_per_atom": 26, "magnetic_order": "none"}, "notes_on_the_results": {"notes": ["Every transition is moved up by 0.39 eV, which makes the least direct gap 4.53 eV, as in HSE06. That is also its band gap.", "The transition across r²SCAN's least direct gap, at Γ, is allowed: its Kane energy 2|p|²/m is 3.90 eV, as a mean over polarisations (0.00 across c and 12 along c). Another strong transition lies only 0.07 eV higher, and isn't counted.", "The polarisations' onsets lie close together: their spread, from where one reaches 1 per μm to where all do, is 0.07 eV.", "Up to 12 eV, the mean ε₂, smoothed, has peaks of 9.4 at 7.0 eV and 7.5 at 8.4 eV.", "The onsets share the error of HSE06's gap. In our tests on crystals other than halides to which it gave 4 to 6 eV, HSE06 missed 14 measured band gaps by 0.4 eV on average, nearly always too narrow, and 28 edges of absorption by as much, either way.", "The remaining notes are on the crystal's structure and ground state.", "The crystal lies 26 meV per atom above another structure of this formula, a measured one (COD 9008672) in space group Fm-3m."]}, "run_times": {"this_property": ["HSE06 single point with band energies (6 atoms, 49 k-points, bands at 3 k-points): 10 s on 16 vCPUs (AMD EPYC).", "r²SCAN single point with independent-particle optics, 2 runs (6 atoms, 121 k-points): 6 s (1 k-point for the optics, 14 empty bands) and 24 s (27 empty bands) on 4 vCPUs (AMD EPYC).", "Together these used 4.7 vCPU-minutes."]}}